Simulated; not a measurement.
{"formula": "Rb3RuOF5", "space_group": "I4mm", "property": "Bader charges", "method": {"name": "r²SCAN, with Bader's analysis of the density", "program": "our DFT code", "known_error": "In our tests on over 100 crystals, our DFT code's and VASP's mean charges of an element differed by 0.01 e in the median, and by about 0.3 e at most, in perchlorates, where our DFT code's match a calculation with all the electrons."}, "notes": ["A Bader charge is not an oxidation state: in a salt it's usually smaller, and in an alloy it also counts how the atoms share the space.", "Our own script averages the atoms' charges, and gives any maximum of the density on a bond between two like atoms of a non-metal or metalloid to those atoms.", "The remaining notes are on the crystal's structure and ground state.", "r²SCAN can choose the wrong magnetic order, or give one to a crystal that really has none."], "caution": "The crystal's structure or ground state is in some doubt; see the notes after the results.", "values": {"mean_charges_e": {"Rb": 0.91, "Ru": 1.99, "O": -0.94, "F": -0.75}, "mean_basin_volumes_Å3": {"Rb": 26.7, "Ru": 11.0, "O": 17.9, "F": 16.5}}, "structure": {"cell": {"a": 6.488, "c": 9.094}, "sites": [["Rb", "2a", 0, 0, 0], ["Rb", "4b", 0, 0.5, 0.2459], ["Ru", "2a", 0, 0, 0.4884], ["O", "2a", 0, 0, 0.2936], ["F", "2a", 0, 0, 0.7127], ["F", "8c", 0.2169, 0.2169, 0.5013]], "relaxed_in": "r²SCAN", "starting_structure": "a calculated one from the Open Quantum Materials Database"}, "ground_state": {"method": "r²SCAN", "program": "our DFT code", "energy_above_hull_meV_per_atom": 36, "magnetic_order": "antiferromagnetic"}, "notes_on_the_results": {"notes": ["The remaining notes are on the crystal's structure and ground state.", "Without a U, the gap in r²SCAN of a compound with moments on an open d shell can be several times too narrow.", "The ground state leaves out spin–orbit coupling, which is strong on Ru, and can change or remove the moments, and with them the order and any gap."]}, "run_times": {"this_property": ["Our DFT code, r²SCAN single point with Bader charges (20 atoms, 96 k-points, spin-polarised): 20 s on 16 vCPUs (Intel Xeon)."]}}